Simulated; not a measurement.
{"formula": "Ca2Ni3Ge2", "space_group": "C2/m", "property": "plasma frequency and Fermi velocity", "method": {"name": "r²SCAN", "program": "The DFT code and BoltzTraP2 26.3.1", "known_error": "In our tests on 28 metals, its plasma frequencies missed the measured ones by 13% in the median and were mostly too high, most of all in the magnets Fe and FeSn, at 1.7 and 2.6 times the measured."}, "notes": ["BoltzTraP2 interpolated the bands from 466 irreducible k-points. The sums over the Fermi surface are at 300 K, without spin–orbit coupling. The plasma frequency is Drude's, unscreened. All electrons are taken to have one mean free path λ, which isn't calculated. Correlations that make electrons heavier are left out."], "caution": "The crystal's structure or ground state is in some doubt; see the notes after the results.", "structure": {"cell": {"a": 10.695, "b": 3.817, "c": 6.777, "beta": 116.82}, "sites": [["Ca", "4i", 0.3714, 0, 0.2448], ["Ni", "2a", 0, 0, 0], ["Ni", "4i", 0.1583, 0, 0.4217], ["Ge", "4i", 0.3576, 0, 0.7803]], "relaxed_in": "r²SCAN", "starting_structure": "a calculated one from the Alexandria database"}, "values": {"plasma_frequency_eV": 3.28, "rms_fermi_velocity_1e5_m_per_s": 4.05, "resistivity_times_mean_free_path_1e-16_ohm_m2": 20.6, "lowest_plasma_frequency_eV": 1.13, "highest_plasma_frequency_eV": 4.59, "resistivity_times_mean_free_path_along_best_axis_1e-16_ohm_m2": 11.4, "resistivity_times_mean_free_path_along_worst_axis_1e-16_ohm_m2": 111}, "ground_state": {"method": "r²SCAN", "program": "dft", "energy_above_hull_meV_per_atom": 70, "magnetic_order": "none"}, "notes_on_the_results": {"notes": ["The plasma frequency is 4.59 eV along b, 3.14 at 17° from the normal to the ab plane and 1.13 at 17° from a, with a root mean square of 3.28. On their own k-mesh, these sums have 0.44 states per eV and atom at the Fermi level.", "The resistivity times λ is 11.4 × 10⁻¹⁶ Ω m² along b, 20.4 at 17° from the normal to the ab plane and 111 at 17° from a, with a harmonic mean of 20.6.", "The remaining notes are on the crystal's structure and ground state.", "The crystal lies 70 meV per atom above another structure of this formula, one from the Materials Project in space group Pmma."]}, "run_times": {"this_property": ["r²SCAN single point with band energies, 3 runs (7 atoms, 400 k-points): from 9 s (bands at 164 k-points) to 14 s (bands at 466 k-points) on 16 vCPUs (AMD EPYC), summing to 33 s.", "BoltzTraP2, band interpolation and Boltzmann transport, 2 runs (7 atoms, 5 bands): 3 s (164 irreducible k-points) and 4 s (466 irreducible k-points) on 4 vCPUs (AMD EPYC).", "Together these used 9.3 vCPU-minutes."]}}